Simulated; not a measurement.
{"formula": "TlMnInF6", "space_group": "P-31c", "property": "Bader charges", "method": {"name": "r²SCAN+U (U = 1.7 eV on Mn), with Bader's analysis of the density", "program": "our DFT code", "known_error": "In our tests on over 100 crystals, our DFT code's and VASP's mean charges of an element differed by 0.01 e in the median, and by about 0.3 e at most, in perchlorates, where our DFT code's match a calculation with all the electrons."}, "notes": ["A Bader charge is not an oxidation state: in a salt it's usually smaller, and in an alloy it also counts how the atoms share the space.", "Our own script averages the atoms' charges, and gives any maximum of the density on a bond between two like atoms of a non-metal or metalloid to those atoms.", "The values leave out spin–orbit coupling.", "The remaining notes are on the crystal's structure and ground state.", "In our tests on five chlorides and bromides, the gap in r²SCAN with a U was up to 1.5 eV too narrow. We have tested no fluoride, whose gap may be several eV too narrow.", "r²SCAN+U can choose the wrong magnetic order, or give one to a crystal that really has none."], "caution": "The crystal's structure or ground state is in some doubt; see the notes after the results.", "values": {"mean_charges_e": {"Tl": 0.93, "Mn": 1.65, "In": 2.18, "F": -0.79}, "mean_basin_volumes_Å3": {"Tl": 32.2, "Mn": 10.3, "In": 11.5, "F": 17.0}}, "structure": {"cell": {"a": 5.7, "c": 11.592}, "sites": [["Tl", "2b", 0, 0, 0], ["Mn", "2c", "1/3", "2/3", 0.25], ["In", "2d", "2/3", "1/3", 0.25], ["F", "12i", 0.0055, 0.3832, 0.6525]], "relaxed_in": "r²SCAN+U (U = 1.7 eV on Mn)", "starting_structure": "a calculated one from the Alexandria database"}, "ground_state": {"method": "r²SCAN+U", "program": "our DFT code", "energy_above_hull_meV_per_atom": 36, "magnetic_order": "ferromagnetic", "kind_of_order_is_decided_in_this_method": false}, "notes_on_the_results": {"notes": ["The basins leave out 4% of the cell, where the density is under 0.001 electrons per bohr³.", "The remaining notes are on the crystal's structure and ground state.", "The magnetic order is undecided, since the lowest states are too close to rank with confidence.", "The gap depends on the order: in r²SCAN+U and on the same k-points, another state, with opposed spins and no net moment, has a gap that is 0.14 eV wider."]}, "run_times": {"this_property": ["Our DFT code, r²SCAN+U single point with Bader charges (18 atoms, 150 k-points, spin-polarised): 13 s on 16 vCPUs (AMD EPYC)."]}}